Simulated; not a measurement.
{"formula": "Mg6IrIn2", "space_group": "P-62m", "property": "Mössbauer parameters", "of": {"nucleus": "193Ir"}, "method": {"name": "r²SCAN", "program": "dft", "known_error": "These runs use's own PAW data, which differ from the ground state's."}, "notes": ["Spin–orbit coupling is left out, which can move the gradients at and beside Ir and In. In our tests it moved some heavy elements' by next to nothing, and Bi's in Bi₂Se₃ by over half."], "values": {"sites": {"Ir": {"isomer_shift_mm_per_s": 0.03, "quadrupole_splitting_mm_per_s": 0.64, "Vzz_1e21_V_per_m2": 4.16, "asymmetry": 0, "Vzz_axis": "along c"}}}, "structure": {"cell": {"a": 8.126, "c": 3.249}, "sites": [["Mg", "3f", 0.3536, 0, 0], ["Mg", "3g", 0.741, 0, 0.5], ["Ir", "1a", 0, 0, 0], ["In", "2d", "1/3", "2/3", 0.5]], "relaxed_in": "r²SCAN", "starting_structure": "a guess, made by putting other elements into another crystal's structure, and relaxing or resizing it with learned potentials"}, "ground_state": {"method": "r²SCAN", "program": "dft", "energy_above_hull_meV_per_atom": 0, "magnetic_order": "none"}, "notes_on_the_results": {"notes": ["The parameters are for atoms at rest. Velocities are for the γ ray of 73 keV. The splitting has the sign of eQVzz, for the ground level's tabulated quadrupole moment Q of +751 mb (Stone, IAEA, INDC(NDS)-0833, 2021).", "At Ir, a coarser mesh of k-points changes the quadrupole splitting by 0.03 mm/s.", "By Löwdin's projections in the DFT code, Ir's d orbitals hold 8.76 electrons, and dxy + dx²−y² − (dxz + dyz)/2 − dz² is +0.14, with z along the axis of Vzz. These counts move charge from anions to cations, so they compare only between sites with like neighbours, and to about 0.03 electron. A positive imbalance makes Vzz more positive, but uneven p orbitals, which aren't counted, often outweigh it.", "The isomer shift is against Ir metal, from the density at the nucleus by a straight line that is fitted to the measured shifts of 7 sites. So few sites make the known error itself unsure, and five of them are complex ions, which we calculated in salts of our own choice."]}, "run_times": {"this_property": ["r²SCAN single point with electric field gradients (9 atoms, 2,500 k-points): 84 s on 4 vCPUs (Intel Xeon).", "r²SCAN single point with electric field gradients on a coarser k-mesh as a check (9 atoms, 1,280 k-points): 81 s on 4 vCPUs (Intel Xeon).", "r²SCAN single point (9 atoms, 540 k-points): 28 s on 4 vCPUs (AMD EPYC).", "Together these used 13 vCPU-minutes."]}}